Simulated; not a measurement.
{"formula": "CsPbBr3", "space_group": "P4/mbm", "property": "band gap under pressure", "method": {"name": "r²SCAN+rVV10, from cells of slightly less and more volume with the shape and atoms relaxed, at 0 K", "program": "dft", "known_error": "In our tests of r²SCAN on nine mostly stiff crystals without moments, the gap's dE/d ln V was on average 1.0 eV from the measured one and its dE/dP 7 meV per GPa, though a soft crystal's error per GPa can be many times that."}, "notes": ["The slopes leave out spin–orbit coupling, which can change them.", "The remaining notes are on the crystal's structure and ground state.", "Without spin–orbit coupling, the gap in r²SCAN+rVV10 of a halide of Tl or Pb is typically about 10% too narrow.", "With spin–orbit coupling a gap in r²SCAN+rVV10 is usually too narrow, so it needn't be nearer the real one than the gap without."], "caution": "The crystal's structure or ground state is in some doubt; see the notes after the results.", "structure": {"cell": {"a": 8.115, "c": 5.999}, "sites": [["Cs", "2c", 0, 0.5, 0.5], ["Pb", "2a", 0, 0, 0], ["Br", "2b", 0, 0, 0.5], ["Br", "4g", 0.1837, 0.6837, 0]], "relaxed_in": "r²SCAN+rVV10", "starting_structure": "a calculated one from the Materials Cloud three-dimensional crystals database, as copied in the data set Massive Atomic Diversity"}, "values": {"gap_slope_with_pressure_meV_per_GPa": -132, "gap_slope_with_log_volume_eV": 2.87, "least_direct_gap_slope_with_log_volume_eV": 2.87, "hydrostatic_bulk_modulus_GPa": 21.8}, "measured": ["Measured on CsPbBr3 (Pnma): bulk modulus 15.5 GPa.", "Measured on CsPbBr3 (orthorhombic perovskite, Pnma): bulk modulus 17.5 GPa (300 K, high-pressure synchrotron powder XRD).", "Measured on CsPbBr3 (orange 3D perovskite, Pnma): bulk modulus 15 GPa (single crystal, high-pressure single-crystal XRD)."], "ground_state": {"method": "r²SCAN+rVV10", "program": "dft", "energy_above_hull_meV_per_atom": 19, "band_gap_eV": 2.09, "band_gap_with_spin_orbit_eV": 1.08, "magnetic_order": "none"}, "notes_on_the_results": {"notes": ["With 2% less and more volume (steps of 0.02 in ln V), and the shape and atoms relaxed, the pressure changes by +0.46 and −0.41 GPa, which is a bulk modulus of 21.8 GPa. Each 1% of volume changes a by 0.41% and c by 0.19%.", "The r²SCAN+rVV10 gap changes by −63 meV when squeezed and by +52 meV when stretched, so dE/d ln V is 2.87 eV and dE/dP is −131.6 meV per GPa.", "The gap stays direct, so the least direct gap has nearly the same slope.", "The remaining notes are on the crystal's structure and ground state.", "The crystal lies 19 meV per atom above another structure of this formula, one from the Materials Project in space group Pnma."]}, "run_times": {"this_property": ["r²SCAN+rVV10 relaxation in a fixed cell, 7 runs (10 atoms, 175 k-points): from 8 s (1 step) to 18 s (3 steps) on 16 vCPUs, summing to 80 s.", "r²SCAN+rVV10 single point with band energies, 3 runs (10 atoms, 24 k-points, bands at 22 k-points): 14 to 15 s each on 4 vCPUs (Intel Xeon), summing to 43 s.", "Together these used 24 vCPU-minutes."]}}